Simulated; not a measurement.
{"material": "amorphous Ta₇₁Al₁₈Ba₁₁ oxide", "nominal_atomic_percent": {"Al": 5.71, "Ba": 3.49, "O": 68.3, "Ta": 22.5}, "how_its_cells_were_made": "The learned potential PET-MAD-S 1.6 cooled 6 melts of about 99 atoms (starting temperature 4000 to 4500 K) at 89 to 99 K/ps, with its pressure corrected to DFT's, to 45% of their starting temperature, and then to 300 K in a few ps. VASP, in r²SCAN+rVV10 without spin, then relaxed each glass's atoms and volume at 0 K. Springs kept the hot anions from pairing. So fast a quench leaves more disorder than a real glass has, and the composition may really crystallise or unmix.", "cell": "Number 5 of 6. One cell's values scatter about the glass's.", "atoms_in_the_cell": {"Al": 5, "Ba": 3, "O": 68, "Ta": 23}, "structure": {"method": "A learned potential's quench, last relaxed in r²SCAN+rVV10 by our DFT code.", "cubic_cell_side_angstrom": 11.194, "positions_angstrom": {"Al": [[2.76, 3.84, 0.58], [6.61, 7.22, 9.12], [7.41, 4.67, 7.11], [0.99, 1.19, 0.44], [3.32, 8.33, 6.66]], "Ba": [[3.95, 7.02, 0.79], [0.63, 9.39, 9.47], [0.38, 4.27, 3.08]], "O": [[8.14, 1.0, 3.08], [8.48, 5.01, 2.74], [9.1, 4.62, 7.45], [3.22, 8.81, 8.35], [2.22, 7.55, 5.53], [8.86, 1.76, 10.24], [1.45, 4.99, 0.44], [6.18, 0.13, 9.01], [4.52, 2.46, 9.29], [3.62, 9.88, 5.96], [8.15, 7.59, 1.98], [10.03, 5.26, 0.65], [8.24, 8.75, 6.63], [2.33, 2.36, 10.99], [5.0, 9.07, 10.57], [0.32, 6.4, 9.09], [7.11, 6.41, 7.54], [1.53, 7.67, 0.07], [0.89, 10.6, 0.83], [7.59, 7.12, 10.61], [3.9, 0.35, 8.04], [7.52, 1.73, 7.79], [5.66, 10.52, 3.04], [10.83, 6.67, 6.47], [4.97, 5.17, 4.0], [2.51, 6.21, 2.94], [7.23, 4.3, 5.4], [1.28, 8.83, 3.45], [3.83, 11.12, 10.43], [10.67, 3.97, 9.43], [2.28, 2.54, 4.75], [5.2, 6.28, 9.44], [9.53, 10.92, 8.12], [4.7, 7.28, 6.21], [6.55, 0.55, 0.79], [3.03, 11.18, 3.84], [7.04, 6.94, 4.51], [10.87, 2.41, 0.75], [6.18, 3.87, 8.08], [2.93, 5.06, 5.48], [1.08, 0.65, 9.83], [2.05, 2.25, 7.86], [0.69, 4.09, 6.65], [7.91, 4.19, 11.1], [4.38, 2.73, 6.56], [6.05, 8.67, 8.15], [6.43, 9.11, 1.24], [0.19, 9.26, 6.78], [1.76, 1.3, 2.12], [0.02, 11.18, 3.33], [3.42, 9.76, 1.64], [5.0, 1.56, 4.06], [5.74, 0.47, 6.24], [8.17, 9.99, 10.18], [7.94, 9.54, 3.74], [3.05, 3.58, 2.28], [6.5, 3.17, 2.65], [4.75, 7.81, 3.33], [9.36, 0.23, 5.36], [4.12, 4.5, 10.98], [9.31, 10.1, 1.59], [10.12, 9.11, 4.6], [3.15, 4.68, 8.12], [6.26, 5.78, 1.79], [4.4, 1.16, 1.68], [10.09, 7.9, 11.12], [11.01, 6.52, 3.84], [5.98, 9.27, 5.11]], "Ta": [[6.61, 7.79, 6.17], [2.62, 3.48, 6.4], [5.58, 1.73, 7.7], [9.71, 3.42, 10.85], [4.77, 10.81, 4.87], [8.55, 8.84, 0.45], [0.33, 7.82, 4.93], [6.58, 8.52, 3.09], [6.77, 4.78, 3.67], [8.13, 0.47, 9.14], [3.6, 6.47, 4.32], [7.95, 5.77, 1.03], [4.9, 10.53, 0.82], [3.24, 1.94, 3.16], [1.67, 10.39, 2.55], [4.69, 9.9, 8.92], [0.32, 6.37, 10.97], [4.63, 4.51, 9.16], [2.75, 1.38, 9.32], [6.36, 1.3, 2.51], [10.82, 5.22, 7.63], [9.4, 10.77, 3.48], [9.69, 9.94, 6.44]]}}, "density": {"method": "The volume that VASP's r²SCAN+rVV10 gave after the learned potential's quench.", "known_error": "It was 4% from the measured density (root mean square) in 45 oxide glasses and dense films.", "g_per_cm3": 6.86}, "thermal_conductivity": {"method": "Calculated by the harmonic theory of Allen and Feldman, in r²SCAN+rVV10 without spin, by our plane-wave PAW DFT code. That relaxed the cell's atoms again at its volume, to 0.003 eV/Å, and found its force constants by perturbation theory, at 500 eV and Γ. They were interpolated to 4×4×4 wavevectors, with the long-ranged forces of the Born charges. A mode's diffusivity sums its couplings to the others by the heat flux, and we gave that sum's delta function a Gaussian's standard deviation of 1.1 meV, which is four spacings of the lower half of the modes. The modes have Bose–Einstein statistics, and the structure is frozen at every temperature. Anharmonicity, the long free paths of sound waves, any electrons' heat and a film's interfaces are left out.", "known_error": "It usually reads low, and it failed its check on films. For about 55 bulk oxide glasses at room temperature, it gave a median 0.8 of the measured value, and 0.65 to 1.1 for eight in ten. About a quarter of those were measured as diffusivities, which we multiplied by our own heat capacities. For 19 oxide and nitride films the median was 0.8 too, but that range was 0.5 to 1.6, and it predicted the changes between one laboratory's films no better than assuming none. In–Zn and In–Ga–Zn oxides read 0.45 to 0.75, and no oxide of Hf or Zr could be checked. Other temperatures are nearly unchecked, and the cold values can be much lower still, as Si₃N₄'s was at 100 K.", "at_300_k_w_per_m_k": 0.625, "along_x_y_and_z_at_300_k_w_per_m_k": [0.591, 0.641, 0.641], "by_temperature_w_per_m_k": {"100 K": 0.319, "150 K": 0.433, "200 K": 0.516, "250 K": 0.578, "300 K": 0.625, "400 K": 0.686, "500 K": 0.722, "600 K": 0.744}}, "dielectric_response": {"method": "Perturbation theory in r²SCAN+rVV10 by our DFT code, on a shifted 2×2×2 mesh, with the ions' part from the harmonic modes at Γ. One soft mode can dominate that part in a cell.", "known_error": "These weren't themselves checked against measurements. In 356 oxide cells both constants were a median 2% above those of a method in VASP, whose static constant erred by about 25% against measured oxides. That one was 1.6 to 1.8 times too high for five of nine films with much La or Zr, and only 0.4 to 0.6 of the four highest measured constants, those of Nb₂O₅, SrTa₂O₆, LaLuO₃ and a bismuth borate.", "electronic_dielectric_constant": 3.89, "static_dielectric_constant": 15.5, "mean_born_charges_e": {"Al": 3.23, "Ba": 2.92, "O": -2.34, "Ta": 5.82}}, "run_times": ["r²SCAN+rVV10 relaxation, perturbation theory with a field and Allen–Feldman sums in our DFT code (99 atoms): 605 s on 16 vCPUs (AMD EPYC)."]}